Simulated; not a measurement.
{"series": "Y on Cd's site in different crystals", "what_changes": "the host, in order of its band gap", "about": "These values are gathered from the members' own records, and the series may have further members that aren't given here. A pair of members is compared in the methods that have both. The methods disagree on it if two put it in opposite orders, each by more than any stated margin, and it's otherwise too close to tell if one is within that margin. Signs are counted likewise. A percentage is null where the mean size is within the margin. Agreement between methods doesn't show that they're right.", "quantities": [{"quantity": "the donor level, at which it stops being positive, in eV below the conduction-band bottom", "methods_and_checks": ["Each member is one guest atom in a supercell at one k-point, corrected for the cell's size, and usually by a larger cell in r²SCAN, which in narrow gaps has four. With VASP its structures were searched for in PBEsol and relaxed in r²SCAN, with rVV10 where that is named. The hybrids HSE06 and DD-RSH-CAM, in our DFT code, start mainly from those and from each other's, and r²SCAN's levels are set against HSE06's band edges, so the three aren't independent. Spin–orbit coupling is left out. Where an element has several sites, members may be on different ones. A value that isn't settled is left out, and the members' own records have further doubts. On 104 measured levels r²SCAN was 14% of the gap off on average, which passed our mark. It missed on 3d metals on a site and in Ge. On 105 measured levels HSE06 was 13% of the gap off on average, which passed our mark. It missed on 3d metals on a site, on interstitials and in Ge. On 98 measured levels DD-RSH-CAM was 16% of the gap off on average, which passed our mark. It missed on 3d metals on a site, on interstitials, in Ge, on single acceptors, on interstitial hydrogen and on 3d metals. The tests of the method as it's run here weren't blind: the calculation, and our rules for which values count, were refined after results on those cases had been seen, though nothing was fitted to them. In earlier blind tests against measurement, all three passed our mark on hydrogen and missed it on single donors, and r²SCAN passed it on 3d metals and missed it on single acceptors. A level in the gap is never negative, so the tally of signs says nothing here."], "members": [{"member": "CdSe (P6_3mc)", "note": "A hydrogen-like model gives it in each method.", "r²SCAN+rVV10": 0.02, "HSE06": 0.02, "DD-RSH-CAM": 0.02}, {"member": "CdTe (F-43m)", "note": "A hydrogen-like model gives it in each method.", "r²SCAN+rVV10": 0.01, "HSE06": 0.01, "DD-RSH-CAM": 0.01}, {"member": "CdS (F-43m)", "note": "A hydrogen-like model gives it in each method.", "r²SCAN": 0.03, "HSE06": 0.03, "DD-RSH-CAM": 0.03}, {"member": "CdS (P6_3mc)", "note": "A hydrogen-like model gives it in each method.", "r²SCAN+rVV10": 0.03, "HSE06": 0.03, "DD-RSH-CAM": 0.03}, {"member": "Mg3CdTe4 (P-43m)", "note": "A hydrogen-like model gives it in HSE06. It rests on a trapped carrier's orbital in r²SCAN+rVV10.", "r²SCAN+rVV10": 0.18, "HSE06": 0.04, "DD-RSH-CAM": 0.23}], "agreement": {"margin": 0.05, "all methods": {"on_each_member's_sign": {"agree": 0, "disagree": 0, "too_close_to_tell": 5}, "on_each_pair's_order": {"agree": 0, "disagree": 0, "too_close_to_tell": 10}}, "DD-RSH-CAM against HSE06": {"on_each_member's_sign": {"agree": 0, "disagree": 0, "too_close_to_tell": 5}, "on_each_pair's_order": {"agree": 0, "disagree": 0, "too_close_to_tell": 10}, "mean_difference": 0.038, "mean_absolute_difference_as_percent_of_the_mean_size": null, "mean_absolute_difference_in_changes_between_members_as_percent_of_their_mean_size": null}, "r²SCAN+rVV10 against HSE06": {"on_each_member's_sign": {"agree": 0, "disagree": 0, "too_close_to_tell": 4}, "on_each_pair's_order": {"agree": 0, "disagree": 0, "too_close_to_tell": 6}, "mean_difference": 0.035, "mean_absolute_difference_as_percent_of_the_mean_size": null, "mean_absolute_difference_in_changes_between_members_as_percent_of_their_mean_size": null}}}, {"quantity": "formation energy from the elements at 0 K, with the Fermi level in mid-gap, in eV", "methods_and_checks": ["The guest comes from its element at 0 K, and any atom that it replaces returns to its own, so no compound limits their chemical potentials. The Fermi level is in the middle of HSE06's gap, and each method has its own lowest charge there. The elements have r²SCAN's structures and magnetic orders in each method, but for weak moments and moves worth under 0.05 eV, and any change that r²SCAN found in a larger supercell is added in each. Unless it's noted otherwise, the r²SCAN and rev-vdW-DF2 values are VASP's, shifted by our DFT code's difference from it on single points in r²SCAN. The HSE06 value comes from the same code and supercells as its levels, with no dispersion forces. The rev-vdW-DF2 value comes from single points in VASP on r²SCAN's structures and spins, at each charge within 0.5 eV of the lowest in r²SCAN. HSE06's and rev-vdW-DF2's formation energies haven't been checked against measurements."], "members": [{"member": "CdSe (P6_3mc)", "note": "HSE06's value rests on elemental Y, and a hybrid is poorly suited to a metal with partly filled d bands.", "r²SCAN+rVV10": -3.02, "HSE06": -2.97, "rev-vdW-DF2": -2.74}, {"member": "CdTe (F-43m)", "note": "HSE06's value rests on elemental Y, and a hybrid is poorly suited to a metal with partly filled d bands.", "r²SCAN+rVV10": -1.89, "HSE06": -1.79, "rev-vdW-DF2": -1.59}, {"member": "CdS (F-43m)", "note": "HSE06's value rests on elemental Y, and a hybrid is poorly suited to a metal with partly filled d bands.", "r²SCAN": -3.48, "HSE06": -3.49, "rev-vdW-DF2": -3.24}, {"member": "CdS (P6_3mc)", "note": "HSE06's value rests on elemental Y, and a hybrid is poorly suited to a metal with partly filled d bands.", "r²SCAN+rVV10": -3.43, "HSE06": -3.41, "rev-vdW-DF2": -3.18}, {"member": "Mg3CdTe4 (P-43m)", "note": "HSE06's value rests on elemental Y, and a hybrid is poorly suited to a metal with partly filled d bands.", "r²SCAN+rVV10": -1.69, "HSE06": -1.6, "rev-vdW-DF2": -1.4}], "agreement": {"margin": 0.1, "all methods": {"on_each_member's_sign": {"agree": 5, "disagree": 0}, "on_each_pair's_order": {"agree": 9, "disagree": 0, "too_close_to_tell": 1}}, "rev-vdW-DF2 against HSE06": {"on_each_member's_sign": {"agree": 5, "disagree": 0}, "on_each_pair's_order": {"agree": 9, "disagree": 0, "too_close_to_tell": 1}, "mean_difference": 0.222, "mean_absolute_difference_as_percent_of_the_mean_size": 8.4, "mean_absolute_difference_in_changes_between_members_as_percent_of_their_mean_size": 2.4}, "r²SCAN+rVV10 against HSE06": {"on_each_member's_sign": {"agree": 4, "disagree": 0}, "on_each_pair's_order": {"agree": 6, "disagree": 0}, "mean_difference": -0.065, "mean_absolute_difference_as_percent_of_the_mean_size": 2.7, "mean_absolute_difference_in_changes_between_members_as_percent_of_their_mean_size": 4.2}}}]}